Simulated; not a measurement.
{"formula": "BaZnOTe", "space_group": "Cmcm", "property": "band gap", "method": {"name": "HSE06, without phonons or spin–orbit coupling, but for the values that name the coupling", "program": "dft", "known_error": "In our tests on 150 semiconductors to which it gave 1 to 4 eV, HSE06 missed the measured gap by 0.3 eV on average, and was up to about 1 eV too narrow in ionic ones."}, "notes": ["The change that spin–orbit coupling makes to the gap is from HSE06 made self-consistent with it.", "In our tests on 16 gaps under 4 eV, HSE06 with the coupling was 0.2 eV narrower than measured on average, and it can be 1 eV narrower in an ionic crystal.", "Coordinates of k are in the reciprocal axes of the conventional cell."], "values": {"band_gap_eV": 2.4, "gap_type": "indirect", "valence_top_at": "Γ", "conduction_bottom_at": "zone-boundary point k = (0, 1, 0)", "least_direct_gap_eV": 2.55, "least_direct_gap_at": "Γ", "band_gap_with_spin_orbit_eV": 2.21, "least_direct_gap_with_spin_orbit_eV": 2.37}, "structure": {"cell": {"a": 4.241, "b": 13.956, "c": 6.256}, "sites": [["Ba", "4c", 0, 0.409, 0.25], ["Zn", "4c", 0, 0.0881, 0.25], ["O", "4a", 0, 0, 0], ["Te", "4c", 0, 0.6957, 0.25]], "relaxed_in": "r²SCAN+rVV10", "starting_structure": "a calculated one from the Open Quantum Materials Database"}, "ground_state": {"method": "r²SCAN+rVV10", "program": "dft", "energy_above_hull_meV_per_atom": 72, "band_gap_eV": 1.89, "band_gap_with_spin_orbit_eV": 1.75, "magnetic_order": "none"}, "notes_on_the_results": {"notes": ["The remaining notes are on the crystal's structure and ground state.", "The crystal's relaxation began in space group Cmc2_1 with 8 atoms in the primitive cell, and ended within 0.03 Å of the higher symmetry of space group Cmcm.", "Another structure of this formula, one from Alexandria in space group P6_3mc, lies 38 meV per atom below the crystal."]}, "run_times": {"this_property": ["HSE06 single point with band energies (8 atoms, 48 k-points, bands at 1 k-point): 18 s on 16 vCPUs (Intel Xeon).", "HSE06 single point (8 atoms, 36 k-points): 8 s on 16 vCPUs (Intel Xeon).", "HSE06+SOC single point (8 atoms, 36 k-points): 46 s on 16 vCPUs (Intel Xeon).", "Together these used 19 vCPU-minutes."]}}